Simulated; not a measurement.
{"formula": "Mo5Ge3", "space_group": "I4/mcm", "property": "dilute substitutional solute", "of": {"solute": "Ga"}, "method": {"name": "r²SCAN supercell, relaxed in a fixed cell and corrected for its strain", "program": "dft", "known_error": "In pure non-magnetic metals, plain r²SCAN missed 22 measured heats of solution by 0.13 eV on average and up to 0.5, 32 changes of volume by 0.6 Å³ and up to 3.8, with transition metals' the worst, and 18 bindings with a vacancy by 0.07 eV and up to 0.2, and all three heats at saturation were 0.3 to 0.7 eV too high; no compound was checked."}, "notes": ["One atom of Ga took the place of one of Ge or Mo in a supercell of 48 atoms that repeats every 9.8 Å, and the atoms were relaxed in the fixed cell. Each of four unlike sites was calculated.", "An element's sites are numbered in the order in which the structure lists them."], "values": {"replaces": "Ge", "site": ["Ge", "4a", 0, 0, 0.25], "heat_of_solution_from_its_element_eV": -0.59, "chemical_potential_of_the_replaced_atom_for_that_heat_from_its_element_eV": -0.14, "heat_of_solution_at_saturation_eV": -0.25, "change_of_volume_Å3_per_solute_atom": 0.0}, "structure": {"cell": {"a": 9.847, "c": 4.958}, "sites": [["Mo", "4b", 0, 0.5, 0.25], ["Mo", "16k", 0.0775, 0.23, 0], ["Ge", "4a", 0, 0, 0.25], ["Ge", "8h", 0.1678, 0.6678, 0]], "relaxed_in": "r²SCAN", "starting_structure": "a calculated one from the Materials Project"}, "ground_state": {"method": "r²SCAN", "program": "dft", "energy_above_hull_meV_per_atom": 47, "magnetic_order": "none"}, "notes_on_the_results": {"notes": ["Its heat of solution on Ge1 is −0.59 eV, counted from α-Ga (space group Cmce), so dissolving it gives off heat. By these energies the host lies above a mixture of other phases, and so can't grow in equilibrium. The conditions that those would set stand in for its growth, with a chemical potential, counted from the element at 0 K, of −0.14 eV for Ge. The heat would be −0.27 eV on Ge2, 0.91 eV on Mo1 and 0.98 eV on Mo2. At saturation the heat on Ge1 is −0.25 eV, with chemical potentials, counted from the elements at 0 K, of −0.34 eV for Ga and −0.14 eV for Ge, in equilibrium with solid Mo₃Ge from the Materials Project and solid Mo₆GaGe from OQMD. That heat depends on how stable solid Mo₆GaGe really is, for which only a predicted structure was used. With little or no cost even then, it may dissolve far beyond the dilute limit, or form a compound that isn't listed. The host lies 47 meV per atom above its competing phases of other formulas, and is taken as level with them for the chemical potentials, which is a convention: setting them by the host and some of those phases could move a heat by many times that much.", "With the Ga on Ge1, relaxing moves the nearest atoms: 2 Ge by 0.03 Å inwards; 8 Mo by 0.01 Å outwards. The Ga stays on the site, and as nearest neighbours has 2 Ge at 2.45 Å and 8 Mo at 2.70 Å. By the cell's stress and the host's bulk modulus, each atom of Ga would hardly change the crystal's volume, by 0.0 Å³. This state has no moments, and no run started with one on the solute.", "On Ge2 the Ga would change the volume by +0.2 Å³, and has 10 Mo at 2.60 to 2.82 Å. On Mo1 it would change the volume by −0.3 Å³, and has 2 Mo at 2.47 Å and 4 Ge at 2.63 Å. On Mo2 it would change the volume by +1.8 Å³, and has 6 Ge at 2.49 to 2.88 Å and 5 Mo at 2.60 to 2.82 Å.", "No site between the atoms was calculated. Each cell was relaxed again after the Ga had been pushed 0.3 Å off its place, so that no symmetry could hold it. That gained no more than 0.02 eV. A lower form may still have been missed. Zero-point motion and the entropy of vibrations are left out."]}, "run_times": {"this_property": ["Choice of a supercell: 2 s on 16 vCPUs (AMD EPYC).", "r²SCAN single point (16 atoms, 600 k-points): 4.1 min on 4 vCPUs (Intel Xeon 6975P-C).", "r²SCAN single point, 10 runs: from 33 s (48 atoms, 3×3×3 k-mesh, spin-polarised) to 2.4 min (48 atoms, 200 k-points) on 16 vCPUs (AMD EPYC), summing to 11 min.", "r²SCAN relaxation in a fixed cell, 12 runs (48 atoms, 3×3×3 k-mesh): from 23 s (4 steps) to 86 s (6 steps) on 16 vCPUs (AMD EPYC), summing to 8.6 min.", "Together these used 5.5 vCPU-hours.", "Its runs, timed or not, include those on the perfect crystal, but not any shared ones behind its elements' energies and its competing phases."]}}